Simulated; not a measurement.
{"formula": "ZnBe2Se3", "space_group": "Cc", "property": "electric field gradients and quadrupole couplings", "method": {"name": "r²SCAN", "program": "dft", "known_error": "In our tests on 74 crystals, 83 quadrupole couplings of various elements lay typically 10% from the measured ones, and within 25% four times in five, though small ones can be far off."}, "notes": ["The gradients are for atoms at rest. Vzz is the tensor's principal value of largest size. A coupling is the size of eQVzz/h, for the isotope's tabulated quadrupole moment Q (Stone, IAEA, INDC(NDS)-0833, 2021). A site's number counts its element's sites in the structure's order.", "The remaining notes are on the crystal's structure and ground state.", "The gap in r²SCAN is typically 20 to 30% too narrow, by our tests."], "caution": "Some of these results are doubtful; see the notes after them.", "values": {"sites": {"Zn": {"Vzz_1e21_V_per_m2": 0.66, "asymmetry": 0.5, "Vzz_axis": "at 55° to its shortest bond (to Se)", "isotope": "67Zn", "quadrupole_coupling_size_MHz": 1.93, "highest_NQR_line_MHz": 0.555}, "Be1": {"Vzz_1e21_V_per_m2": -0.056, "asymmetry": 0.29, "isotope": "9Be", "quadrupole_coupling_size_MHz": 0.072, "highest_NQR_line_MHz": 0.037}, "Be2": {"Vzz_1e21_V_per_m2": -0.045, "asymmetry": 0.83, "isotope": "9Be", "quadrupole_coupling_size_MHz": 0.058, "highest_NQR_line_MHz": 0.032}, "Se1": {"Vzz_1e21_V_per_m2": 1.79, "asymmetry": 0.54}, "Se2": {"Vzz_1e21_V_per_m2": -1.2, "asymmetry": 0.15}, "Se3": {"Vzz_1e21_V_per_m2": 1.65, "asymmetry": 0.65}}}, "structure": {"cell": {"a": 6.517, "b": 11.323, "c": 6.505, "beta": 109.11}, "sites": [["Zn", "4a", 0, 0.0863, 0], ["Be", "4a", 0.0002, 0.4167, 0.9988], ["Be", "4a", 0.498, 0.2457, 0.9981], ["Se", "4a", 0.3606, 0.4049, 0.1067], ["Se", "4a", 0.3652, 0.2379, 0.63], ["Se", "4a", 0.3953, 0.0817, 0.1319]], "relaxed_in": "r²SCAN", "starting_structure": "a calculated one from the Alexandria database"}, "ground_state": {"method": "r²SCAN", "program": "dft", "energy_above_hull_meV_per_atom": 14, "magnetic_order": "none"}, "notes_on_the_results": {"notes": ["Where the asymmetry is near 1, Vzz's sign and axis say little."]}, "run_times": {"this_property": ["r²SCAN single point with electric field gradients (12 atoms, 192 k-points): 21 s on 4 vCPUs (AMD EPYC)."]}}